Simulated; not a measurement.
{"formula": "Ca2PdAl12", "space_group": "P4/nbm", "property": "orbital make-up of the electronic states", "method": {"name": "r²SCAN, with Löwdin's projections of the states", "program": "our DFT code", "known_error": "In our tests on 61 crystals, our DFT code and VASP agreed within 0.05 eV on a centre and 1 point on a share nine times in ten, but another choice of orbitals often changes a share by 10 to 60% of itself, and typically moves a centre by 0.1 eV, or by 0.3 for an early metal's d and 0.7 for a metal's p."}, "notes": ["Our DFT code projects the states on free atoms' orbitals, made orthogonal by Löwdin's method, and our own script averages over energy, so counts and shares are approximate.", "A shell's centre is the mean energy of the middle 80% of its filled states, over all its element's atoms, and its marks are the means around their 10% and 90% points. Its count includes its share of the bonds, so a formally empty shell has one too.", "Energies are from the Fermi level, and states are counted down to −12 eV, or −17 for Al 3p. A shell may have gaps between its marks, so its centre is a mean and needn't be a level. Weight in a distant band can pull a mark far out, and the centre too.", "Densities of states are of both spins, and are converged to about 5%, except beside narrow peaks and in dips. Those at the Fermi level are averaged over about 0.1 eV, so beside a steep edge they take in its tail.", "The rest of the states lies in shells that aren't named, such as most elements' outer s, or in no orbital, as between the atoms. Most metals' empty p shells aren't projected on, so their neighbours' counts and shares take in part of that weight.", "The empty d shell of Ca is projected on for the shares, and not for the counts.", "The d shell of Ca is wide enough to take in part of the neighbours' states, so its weight at the Fermi level can be too high."], "structure": {"origin_choice": 2, "cell": {"a": 5.987, "c": 16.435}, "sites": [["Ca", "4h", 0.75, 0.25, 0.2493], ["Pd", "2c", 0.75, 0.25, 0], ["Al", "4g", 0.25, 0.25, 0.185], ["Al", "4g", 0.25, 0.25, 0.3409], ["Al", "8m", -0.0001, 0.0001, 0.0865], ["Al", "8m", 0.0776, 0.9224, 0.4316]], "relaxed_in": "r²SCAN", "starting_structure": "a calculated one from the Alexandria database"}, "values": {"filled_shells": {"Pd 4d": {"electrons_per_atom": 9.3, "centre_eV": -4.53, "lower_mark_eV": -5.8, "upper_mark_eV": -2.9}, "Al 3p": {"electrons_per_atom": 2.3, "centre_eV": -3.19, "lower_mark_eV": -7.2, "upper_mark_eV": -0.7}}, "states_at_the_fermi_level_per_eV_per_atom": 0.3, "mean_states_per_eV_per_atom_in_ranges_from_the_fermi_level": {"−1.5 to 0 eV": 0.39, "−0.3 to 0 eV": 0.3, "0 to 0.3 eV": 0.27, "0 to 1.5 eV": 0.29}, "shares_at_the_fermi_level_percent": {"Al 3p": 67, "Ca 3d": 13, "Pd 4d": 1, "the rest": 19}, "states_at_the_fermi_level_per_eV_per_atom_of_its_element": {"Ca 3d": 0.29, "Pd 4d": 0.055, "Al 3p": 0.25}}, "ground_state": {"method": "r²SCAN", "program": "our DFT code", "energy_above_hull_meV_per_atom": 39, "magnetic_order": "none"}, "notes_on_the_results": {"notes": ["Within 1.5 eV of the Fermi level the density of states, per eV and atom and averaged over about 0.1 eV, is highest (0.58) at the upper end of that range. Within 1.5 eV of the Fermi level it is lowest (0.19) at +0.35 eV."]}, "run_times": {"this_property": ["Our DFT code, r²SCAN single point with density of states, 2 runs (30 atoms, 108 k-points, 484-point k-mesh for the density of states): 31 to 41 s each on 16 vCPUs (AMD EPYC).", "Of these, the runs added for the analysis of the shells (methods run: r²SCAN) used 8.3 vCPU-minutes.", "Of these, the runs added for the analysis of the Fermi level (methods run: r²SCAN) used 11 vCPU-minutes.", "A calculation may also rest on runs that weren't added for it."]}}